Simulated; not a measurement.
{"formula": "LiTaF6", "space_group": "R-3", "property": "point defect", "of": {"defect": "Ta on Li's site"}, "method": {"name": "r²SCAN supercell at one k-point, searched from several starting structures in PBEsol, relaxed in VASP, given its energies by single points in our DFT code, corrected for its size, and set against HSE06's band edges", "program": "VASP 6.6.1 for the supercells' structures, with our DFT code for their energies, our DFT code for the band edges and the permittivity, and pydefect 0.10.1 for the correction", "known_error": "This sort of defect wasn't checked systematically, but donors' levels deeper than 0.1 eV were 0.4 eV from measured ones on average, and anion vacancies' 0.6 eV; formation energies were 0.5 eV off for Schottky and Frenkel pairs, nearly all in halides, and a like calculation of neutral oxygen vacancies was 0.8 eV off. All those tests but the oxygen vacancies' had VASP's energies for the supercells, and not our DFT code's. The cells weren't relaxed again in our DFT code, which would usually change the energies only slightly. A capture's relaxation and emission peak are more sensitive to that."}, "notes": ["Charges from +5 to −2 were calculated, in a supercell of 64 atoms whose images lie 10.4 Å apart. There, at one mean-value k-point, away from Γ, VASP relaxed 27 defect structures with PBEsol, and then, with r²SCAN, the best at each charge that the defect held. A relaxation stops, often at its first step in the second functional, once it is predicted to gain under 4 meV more in the first or 8 meV in the second, and that gain is counted. One that runs out of steps may have up to 50 meV left. The size correction (after Kumagai and Oba) uses a static permittivity of 6.0 to 6.3 by axis.", "Where Ta has a partly filled d or f shell, its levels are less sure, since r²SCAN misplaces such a shell.", "The remaining notes are on the crystal's structure and ground state.", "The gap of a halide in r²SCAN is typically 25 to 35% too narrow, by our tests.", "With spin–orbit coupling a gap in r²SCAN is usually too narrow, so it needn't be nearer the real one than the gap without."], "structure": {"cell": {"a": 5.205, "c": 13.618}, "sites": [["Li", "3a", 0, 0, 0], ["Ta", "3b", 0, 0, 0.5], ["F", "18f", 0.0088, 0.4023, 0.2475]], "relaxed_in": "r²SCAN", "starting_structure": "a calculated one from the Materials Project"}, "values": {"host_band_gap_eV": 8.61, "stable_charges": [4, 3, 2, 1, 0, -1], "transition_levels": [{"charges": "+4/+3", "above_valence_band_eV": null, "below_conduction_band_eV": null}, {"charges": "+3/+2", "above_valence_band_eV": null, "below_conduction_band_eV": null}, {"charges": "+2/+1", "above_valence_band_eV": 6.68, "below_conduction_band_eV": 1.93}, {"charges": "+1/0", "above_valence_band_eV": 7.09, "below_conduction_band_eV": 1.53}, {"charges": "0/-1", "above_valence_band_eV": 8.08, "below_conduction_band_eV": 0.53}], "formation_energy_with_fermi_level_at_valence_band_top_eV": {"+5": null, "+4": null, "+3": null, "+2": null, "+1": -3.71, "0": 3.38, "-1": 11.46, "-2": null}, "formation_energy_with_fermi_level_in_mid_gap_eV": null, "growth_for_these_energies": {"favours_the_defect": "most", "chemical_potentials_from_elements_at_0_K_eV": {"Ta": -0.09, "Li": -2.98}, "in_equilibrium_with": ["solid TaF₅ from the Materials Project", "solid Ta₂F₅ (structure by analogy)"]}, "opposite_growth": {"chemical_potentials_from_elements_at_0_K_eV": {"Ta": -16.14, "Li": -5.25}, "in_equilibrium_with": ["F₂ gas at 1000 K and 1 bar", "solid LiF from the Materials Project"], "adds_to_formation_energy_eV": 13.78}, "unpaired_electrons": {"+4": 0, "+3": 1, "+2": 2, "+1": 3, "0": 2, "-1": 1}}, "ground_state": {"method": "r²SCAN", "program": "our DFT code", "energy_above_hull_meV_per_atom": 0, "magnetic_order": "none"}, "notes_on_the_results": {"notes": ["Aligned by the mean electrostatic potential, HSE06's valence-band top lies 1.07 eV below r²SCAN's, and its conduction-band bottom 0.47 eV above r²SCAN's, whose gap is 7.08 eV with the supercell's settings. These values leave out spin–orbit coupling, which narrows the ground state's gap by 0.15 eV. Unless it is said below, a deep level stays put while those edges move, so its depth changes by that edge's shift.", "The formation energies and levels are from single points in our DFT code with r²SCAN, at the same k-point, on the structures that VASP relaxed: the perfect cell's and the defect's at charges of +5, +4, +3, +2, +1, 0, −1 and −2. The elements' energies are our DFT code's too, as the chemical potentials are. The structures, the spins, the orbitals that decide which states count and the relaxation that follows a capture are VASP's. So are r²SCAN's own gap and band edges above, and the energy by which the perfect crystal traps a carrier, which therefore compares only roughly with the energies here.", "At a charge of +4, it has 6 F at 1.92 Å, where Li had 6 F at 2.01 Å. At a charge of +3, with one unpaired electron and 88% of the atoms' spin on one Ta, it has 6 F at 1.96 to 2.01 Å, where Li had 6 F at 2.01 Å. At a charge of +2, with two unpaired electrons and 84% of the atoms' spin on one Ta, it has 6 F at 2.04 to 2.10 Å, where Li had 6 F at 2.01 Å. At a charge of +1, with three unpaired electrons and 68% of the atoms' spin on one Ta, it has 6 F at 2.07 Å, where Li had 6 F at 2.01 Å. At a charge of 0, with two unpaired electrons and 67% of the atoms' spin on one Ta, it has 6 F at 2.05 to 2.29 Å, where Li had 6 F at 2.01 Å, and lies 0.5 Å off the site, and one F atom has moved 1.1 Å off its site.", "F₂ is taken as no richer than at 1000 K and 1 bar, and all else is at 0 K. With the Fermi level near enough to the valence-band top its energy is below zero, so it would form until it had pushed the Fermi level back.", "At a charge of +5, where it isn't stable, the last carriers may be the band's own, which only so small a cell holds near the defect. The size correction reaches 5.6 eV, so the energy at a charge of +5, +4 and +3 is less sure. By this method, the last electron at a charge of −1 is bound hardly more deeply, if at all, than one that traps itself in the perfect crystal, which gains 1.37 eV with its self-interaction avoided. So it may belong or pass to the host, and that charge may not be stable. Its structure at a charge of −1 isn't described here, and may differ by bonds that are broken or made. Each charge's spin was chosen at a k-point that splits degenerate levels, and in PBEsol unless another came close there, so a higher one may be the true one. Only the nearest neighbours are listed, so longer bonds may be left out. HSE06 often makes so wide a gap too narrow, by a few tenths of an eV or, in the widest, by over 2 eV, so levels may lie further from one edge or both than is given, and one just inside the true gap may be missed. The edges' error also passes into the formation energies of charged states, and of those with a shallow or localised carrier.", "At one or more charges, the potentials at the distant atoms, on which the correction for the supercell's size is aligned, disagree among themselves. So that correction is unusually uncertain there, and the values that it's likeliest to spoil aren't given."]}, "run_times": {"this_property": ["Our DFT code, r²SCAN single point (8 atoms, 98 k-points): 5 s on 4 vCPUs (AMD EPYC).", "Our DFT code, HSE06 single point with band energies (8 atoms, 4×4×4 k-mesh, bands at 1 k-point): 12 s on 16 vCPUs (AMD EPYC).", "Our DFT code, r²SCAN single point with band energies (8 atoms, 6×6×6 k-mesh, bands at 4 k-points): 6 s on 4 vCPUs (AMD EPYC).", "Our DFT code, r²SCAN DFPT Γ-point phonons, permittivity and Born charges with their ground state (8 atoms, 98 k-points, further k-points of its own for the field's response): 13 s on 16 vCPUs (AMD EPYC).", "pydefect, finite-size charge corrections, 32 runs: 2 to 3 s each on 4 vCPUs, summing to 82 s.", "Our DFT code, r²SCAN single point, 9 runs (64 atoms, 1 k-point): from 17 s to 84 s (spin-polarised, charged cell) on 4 vCPUs (Intel Xeon), summing to 6.1 min.", "Its runs, timed or not, include those on the perfect crystal, and any on an element, but not those behind its hull of competing phases."]}}